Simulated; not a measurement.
{"formula": "Tl2CdF8", "space_group": "C2/m", "property": "effective masses", "method": {"name": "r²SCAN without spin–orbit coupling or phonons, as the bare bands' conductivity masses, averaged over each edge's carriers at 300 K", "program": "The DFT code and BoltzTraP2 26.3.1", "known_error": "We have no test on bands as narrow as its holes', whose masses depend strongly on the functional, and whose real carriers often hop as small polarons, while in our tests the electrons' masses of 12 semiconductors were 8% off HSE06's."}, "notes": ["A carrier's mass is the harmonic mean over directions.", "The distance to the next band is the least at one k-point, among the states within 0.1 eV of the edge.", "The remaining notes are on the crystal's structure and ground state.", "The gap of a halide in r²SCAN is typically 25 to 35% too narrow, by our tests."], "values": {"electron_mass_mₑ": 0.45, "electron_masses_by_direction_mₑ": {"at 6° from [10−1]": 0.41, "along b": 0.44, "at 20° from the normal to the ab plane": 0.52}, "electron_density_of_states_mass_mₑ": 0.45, "effective_density_of_conduction_states_at_300_K_per_cm3": 7.5e+18, "conduction_bottom_at": "Γ", "distance_to_the_next_conduction_band_eV": 2.88, "hole_mass_mₑ": 3.6, "hole_masses_by_direction_mₑ": {"along a": 1.7, "along b": 4.5, "normal to the ab plane": 37}, "hole_density_of_states_mass_mₑ": 7.3, "effective_density_of_valence_states_at_300_K_per_cm3": 5e+20, "valence_top_at": "Γ", "distance_to_the_next_valence_band_eV": 0.32}, "structure": {"cell": {"a": 9.32, "b": 6.939, "c": 5.32, "beta": 104.42}, "sites": [["Tl", "4i", 0.3221, 0, 0.5624], ["Cd", "2a", 0, 0, 0], ["F", "4i", 0.1634, 0, 0.7794], ["F", "4i", 0.4353, 0, 0.2505], ["F", "8j", 0.1478, 0.195, 0.2923]], "relaxed_in": "r²SCAN", "starting_structure": "a calculated one from the Alexandria database"}, "ground_state": {"method": "r²SCAN", "program": "dft", "energy_above_hull_meV_per_atom": 33, "magnetic_order": "none"}, "run_times": {"this_property": ["r²SCAN single point with band energies, 2 runs (11 atoms, 60 k-points): 9 s (bands at 1 k-point) and 15 s (bands at 97 k-points) on 4 vCPUs (Intel Xeon).", "r²SCAN single point with band energies, 4 runs (11 atoms, 60 k-points): from 10 s (bands at 266 k-points) to 19 s (bands at 320 k-points) on 16 vCPUs (Intel Xeon), summing to 53 s.", "BoltzTraP2, band interpolation and Boltzmann transport (11 atoms, 3 bands, 623 irreducible k-points): 6 s on 4 vCPUs (AMD EPYC).", "Together these used 16 vCPU-minutes."]}}